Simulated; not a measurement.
{"formula": "Zr3Co2Ga4", "space_group": "C2/m", "property": "magnetic ground state among collinear orders", "method": {"name": "r²SCAN", "program": "dft", "known_error": "On metals of V to Ni other than oxides and halides in our tests, it told rightly whether a magnet has a net moment or is an antiferromagnet in 82 of 96, made strong magnets' net moments 14% too large on average, and gave moments to 13 of 22 that have no magnetic order. Its competing phases and elements may have used any of our builds. Put on one zero, their energies agreed within 0.13 meV per atom in nine of ten, but about one magnetic run in fifty ended in another state."}, "notes": ["The moments are spins alone, and a site's is that within a sphere whose radius is about 0.4 of its atom's shortest bond.", "A label such as Zr2 counts that element's sites, in the structure's order.", "r²SCAN puts the magnetic metals Cr, Fe and Co too low in energy beside many of their compounds, so one that has been made can seem unstable, most of all where that element is among its competing phases.", "Plain r²SCAN's moments in the antiferromagnetic metals that we tested were about right where the measured ones are large, but 1 to 2 μB too high where those are about 2 μB or less. Plain r²SCAN also gives moments, small or large, to many metals that have no magnetic order."], "caution": "Some of these results are doubtful; see the notes after them.", "values": {"magnetic_order": "antiferromagnetic", "kind_of_order_is_decided_in_this_method": true, "net_moment_μB_per_formula_unit": 0.0, "site_moments_μB": {"Zr2": [0.04, -0.04], "Co": [1.42, -1.42]}, "list_of_orders": [{"order": "the ground state's order (spins opposed in half of the Co–Co pairs at 3.04 Å, all at 4.86 Å, all at 5.46 Å and none at 5.97 Å)", "energy_meV_per_magnetic_atom": -34}, {"order": "spins opposed in half of the Co–Co pairs at 3.04 Å, none at 4.86 Å, all at 5.46 Å and none at 5.97 Å", "energy_meV_per_magnetic_atom": -32}, {"order": "spins opposed in half of the Co–Co pairs at 3.04 Å, none at 4.86 Å, all at 5.46 Å and all at 5.97 Å", "energy_meV_per_magnetic_atom": -27}, {"order": "spins opposed in half of the Co–Co pairs at 3.04 Å, all at 4.86 Å, none at 5.46 Å and none at 5.97 Å", "energy_meV_per_magnetic_atom": -22}, {"order": "parallel spins", "energy_meV_per_magnetic_atom": 0}, {"order": "spins opposed in all of the Co–Co pairs at 3.04 Å, all at 4.86 Å, none at 5.46 Å and all at 5.97 Å", "energy_meV_per_magnetic_atom": 13.3}]}, "structure": {"cell": {"a": 9.987, "b": 4.1, "c": 7.852, "beta": 110.27}, "sites": [["Zr", "2a", 0, 0, 0], ["Zr", "4i", 0.3593, 0, 0.3174], ["Co", "4i", 0.3174, 0, 0.642], ["Ga", "4i", 0.0795, 0, 0.3952], ["Ga", "4i", 0.2878, 0, 0.9314]], "relaxed_in": "r²SCAN", "starting_structure": "a calculated one from the Alexandria database"}, "ground_state": {"method": "r²SCAN", "program": "dft", "energy_above_hull_meV_per_atom": 35}, "notes_on_the_results": {"notes": ["By their coarse meshes of k-points, the list's energies can be several meV off.", "The crystal lies 35 meV per atom above another structure of this formula, one built by analogy with a form of Tm₃Co₂In₄, in space group P-6.", "Spins are opposed in half of the Co–Co pairs at 2.98 Å and in all at 4.10 Å. The spins form (110) layers 1.4 to 2.4 Å apart, two up and two down.", "This is the lowest state found from 14 collinear starts. The list's distances and energies, per Co, are from rougher runs with fewer k-points, on the structure relaxed from parallel spins. With the two compared states relaxed and with the full k-points, this state lies 40 meV per Co below parallel spins. The list leaves out further states, from −10.2 up."]}}